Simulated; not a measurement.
{"formula": "BaTiO3", "space_group": "R3m", "property": "point defect", "of": {"defect": "O vacancy"}, "method": {"name": "r²SCAN supercell at one k-point, searched from several starting structures in PBEsol, corrected for its size, and set against HSE06's band edges, with the energies of the states that are stable or nearly so from a larger supercell of 130 atoms", "program": "VASP 6.6.1, with our DFT code for the band edges and the permittivity, and pydefect 0.10.1 for the correction", "known_error": "Seven anion vacancies' levels were 0.6 eV from measured ones on average; formation energies were 0.5 eV off for Schottky and Frenkel pairs, nearly all in halides, and a like calculation of neutral oxygen vacancies was 0.8 eV off; those tests had no larger supercell."}, "notes": ["Charges from +2 to 0 were calculated, in a supercell of 60 atoms whose images lie 9.8 Å apart. There, at one mean-value k-point, away from Γ, VASP relaxed six defect structures with PBEsol, and then, with r²SCAN, the best at each charge that the defect held. A relaxation stops, often at its first step in the second functional, once it is predicted to gain under 4 meV more in the first or 8 meV in the second, and that gain is counted. One that runs out of steps may have up to 50 meV left. The size correction (after Kumagai and Oba) uses a static permittivity of 24 to 46 by axis.", "In such a compound of Ti, HSE06's gap may be too wide as well as too narrow, and the levels' depths err with it. The edges' error also passes into the formation energies of charged states, and of those with a shallow or localised carrier.", "The remaining notes are on the crystal's structure and ground state.", "The gap in r²SCAN is typically 20 to 30% too narrow, by our tests."], "caution": "Some of these results are doubtful; see the notes after them.", "values": {"host_band_gap_eV": 3.96, "stable_charges": [2, 1, 0], "further_charges_may_be_stable": true, "transition_levels": [{"charges": "+2/+1", "above_valence_band_eV": null, "below_conduction_band_eV": null}, {"charges": "+1/0", "above_valence_band_eV": null, "below_conduction_band_eV": null}], "formation_energy_with_fermi_level_at_valence_band_top_eV": {"+2": -6.42, "+1": null, "0": null}, "formation_energy_with_fermi_level_in_mid_gap_eV": -2.46, "growth_for_these_energies": {"favours_the_defect": "most", "chemical_potentials_from_elements_at_0_K_eV": {"O": -5.41}, "in_equilibrium_with": ["solid Ti₂O from the Materials Project", "solid Ba₂TiO₄ from the Materials Project"]}, "opposite_growth": {"chemical_potentials_from_elements_at_0_K_eV": {"O": -1.1}, "in_equilibrium_with": ["O₂ gas at 1000 K and 1 bar"], "adds_to_formation_energy_eV": 4.31}, "unpaired_electrons": {"+2": 0, "+1": 1}}, "structure": {"cell": {"a": 5.68, "c": 6.994}, "sites": [["Ba", "3a", 0, 0, 0], ["Ti", "3a", 0, 0, 0.4865], ["O", "9b", 0.1635, 0.8365, 0.3496]], "relaxed_in": "r²SCAN", "starting_structure": "a measured one from the Crystallography Open Database"}, "ground_state": {"method": "r²SCAN", "program": "our DFT code", "energy_above_hull_meV_per_atom": 0, "magnetic_order": "none"}, "notes_on_the_results": {"notes": ["Aligned by the mean electrostatic potential, HSE06's valence-band top lies 0.71 eV below r²SCAN's, and its conduction-band bottom 0.42 eV above r²SCAN's, whose gap is 2.82 eV with the supercell's settings. Unless it is said below, a deep level stays put while those edges move, so its depth changes by that edge's shift.", "With r²SCAN, VASP also relaxed the states that are stable or nearly so in a larger supercell, of 130 atoms whose images lie 12.7 Å apart, and corrected them likewise. That changed their energies by 0.00 eV at +2 and −0.10 eV at +1 with the electron trapped. The results include those changes, while the structures, the relaxation that follows a capture and any other state's energy are the first cell's. Counting from the valence-band top, the first cell alone gave (+2/+1) at 3.64 eV; (+1/0) not settled. Not all of that is settled.", "It isn't known whether the defect can turn negative.", "At a charge of +2, its 2 nearest Ti (at first 1.87 to 2.16 Å away) move about 0.25 Å outwards. At a charge of +1 the defect has the localised electron. 63% of its orbital is on one Ti, with 7% on another Ti nearby. The first Ti's 5 bonds to O, of 1.79 to 2.07 Å, change by between −0.01 and +0.17 Å.", "The following capture's numbers are only for information, and aren't settled, since the energy of one of its two charges isn't. At a charge of +1 the defect can capture a hole from the valence-band top, which frees 3.55 eV. The atoms then move, by 2.1 amu^½ Å in mass-weighted distance, and give 1.12 eV to phonons, so the emission peaks at 2.43 eV. Of that relaxation, 0.38 eV is the correction for the cell's size, mostly for the ions' polarisation beyond it. The motion and its forces are only those within the cell. By the forces that set off that motion, the phonons' mean energy is 72 meV, and so the Huang–Rhys factor is 15. That makes the band 0.67 eV wide at half its height in the cold, and 0.71 eV at 300 K. The two states' parabolas cross 1.3 eV up, which is the classical barrier to capture without light. Any error in HSE06's gap passes into these energies.", "An electron traps itself beside it by 0.41 eV, and in the perfect crystal by 0.27 eV, so the defect hardly binds it, and the energy and levels at a charge of +1 aren't counted.", "These numbers aren't settled, and are only for information. With the Fermi level at the valence-band top, the formation energy came out at −2.87 eV at a charge of +1 and 1.07 eV or less at 0. A bound isn't a run's energy, but that of the next charge with a weakly bound carrier added. A localised carrier's energy is from an orbital of the distorted cell without it, and moves with its band edge from r²SCAN to HSE06. Counted from the valence-band top, the runs put the level (+2/+1) at 3.55 eV.", "O₂ is taken as no richer than at 1000 K and 1 bar, and all else is at 0 K. With the Fermi level less than 3.21 eV above the valence-band top its energy is below zero, so it would form until it had pushed the Fermi level back."]}, "run_times": {"this_property": ["Our DFT code, r²SCAN single point, 2 runs (5 atoms): 6 s (128 k-points) and 8 s (9×9×9 k-mesh) on 4 vCPUs (AMD EPYC).", "Our DFT code, HSE06 single point with band energies (5 atoms, 128 k-points, bands at 2 k-points): 14 s on 16 vCPUs (AMD EPYC).", "Our DFT code, r²SCAN single point with band energies (5 atoms, 250 k-points, bands at 4 k-points): 6 s on 4 vCPUs (AMD EPYC).", "Our DFT code, r²SCAN DFPT Γ-point phonons, permittivity and Born charges with their ground state (5 atoms, 128 k-points, 128-point k-mesh for the density and further k-points of its own for the field's response): 19 s on 4 vCPUs (AMD EPYC).", "pydefect, finite-size charge corrections, 12 runs: 2 to 4 s each on 4 vCPUs (AMD EPYC), summing to 30 s.", "Its runs, timed or not, include those on the perfect crystal, and any on an element, but not those behind its hull of competing phases."]}}